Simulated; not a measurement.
{"formula": "Na2Hg2OsO6", "space_group": "C2/m", "property": "orbital make-up of the electronic states", "method": {"name": "r²SCAN, with Löwdin's projections of the states", "program": "our DFT code", "known_error": "In our tests on 61 crystals, our DFT code and VASP agreed within 0.05 eV on a centre and 1 point on a share nine times in ten, but another choice of orbitals often changes a share by 10 to 60% of itself, and typically moves a centre by 0.1 eV, or by 0.3 for an early metal's d and 0.7 for a metal's p."}, "notes": ["Our DFT code projects the states on free atoms' orbitals, made orthogonal by Löwdin's method, and our own script averages over energy, so counts and shares are approximate.", "A shell's centre is the mean energy of the middle 80% of its filled states, over all its element's atoms, and its marks are the means around their 10% and 90% points. Its count includes its share of the bonds, so a formally empty shell has one too.", "What a shell has below the lowest energy that is counted, as in the 2s bands of N, O and F, is left out, so its count can be short.", "Energies are from the valence-band top, and states are counted down to −12 eV, or −17 for Hg 5d. A shell may have gaps between its marks, so its centre is a mean and needn't be a level. Weight in a distant band can pull a mark far out, and the centre too.", "The shares of the highest filled and the lowest empty state are means over any states that are degenerate with them. Those within 0.3 eV can differ, since a flatter band nearby can outweigh that state.", "The rest of the states lies in shells that aren't named, such as most elements' outer s, or in no orbital, as between the atoms. Most metals' empty p shells aren't projected on, so their neighbours' counts and shares take in part of that weight.", "These states are calculated without spin–orbit coupling, which would split Hg 5d and Os 5d."], "values": {"filled_shells": {"Hg 5d": {"electrons_per_atom": 9.6, "centre_eV": -7.33, "lower_mark_eV": -8.3, "upper_mark_eV": -5.5}, "Os 5d": {"electrons_per_atom": 5.1, "centre_eV": -5.0, "lower_mark_eV": -7.3, "upper_mark_eV": -0.4}, "O 2p": {"electrons_per_atom": 4.9, "centre_eV": -3.6, "lower_mark_eV": -7.0, "upper_mark_eV": -1.8}}, "shares_within_0.3_eV_of_the_valence_band_top_percent": {"Os 5d": 56, "O 2p": 38, "Hg 5d": 1, "the rest": 6}, "shares_within_0.3_eV_of_the_conduction_band_bottom_percent": {"Os 5d": 46, "O 2p": 43, "Hg 5d": 1, "the rest": 10}, "shares_of_the_highest_filled_state_percent": {"Os 5d": 56, "O 2p": 39, "the rest": 4}, "shares_of_the_lowest_empty_state_percent": {"Os 5d": 46, "O 2p": 38, "Hg 5d": 1, "the rest": 16}}, "structure": {"cell": {"a": 5.592, "b": 10.378, "c": 6.515, "beta": 111.37}, "sites": [["Na", "4g", 0, 0.3303, 0], ["Hg", "4h", 0, 0.1391, 0.5], ["Os", "2a", 0, 0, 0], ["O", "4i", 0.3328, 0, 0.1534], ["O", "8j", 0.0527, 0.147, 0.8187]], "relaxed_in": "r²SCAN", "starting_structure": "a calculated one from the Alexandria database"}, "ground_state": {"method": "r²SCAN", "program": "our DFT code", "energy_above_hull_meV_per_atom": 36, "magnetic_order": "none"}, "notes_on_the_results": {"notes": ["The remaining notes are on the crystal's structure and ground state.", "At its size, the gap in r²SCAN is typically 20 to 40% too narrow, by our tests, and can be under half the real one."]}, "run_times": {"this_property": ["Our DFT code, r²SCAN single point with density of states (11 atoms, 144 k-points, 1,296-point k-mesh for the density of states): 41 s on 16 vCPUs (Intel Xeon)."]}}